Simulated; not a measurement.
{"formula": "Ca3Ag2Sn3", "space_group": "Cmcm", "property": "relaxed structure and formation energy", "method": {"name": "r²SCAN", "program": "dft", "known_error": "On alloys and other crystals with few anions or none in our tests, it missed measured formation enthalpies by 0.05 eV per atom and volumes by 1.5% on average. Its competing phases and elements may have used any of our builds. Put on one zero, their energies agreed within 0.13 meV per atom in nine of ten, but about one magnetic run in fifty ended in another state."}, "notes": ["A learned potential took the relaxation's first steps, and DFT finished it. No distortion of lower symmetry was looked for, except any that an order of spins or orbitals brings, so the crystal may be unstable against one.", "The values with spin–orbit coupling rest on a further run, with no atom moved. All the others leave it out.", "The hull is built from a list of measured and predicted phases of these elements, in the same method. Most of those were relaxed by a learned potential and then loosely by DFT, which in a few left the potential's cell as it was.", "In our tests the cohesive energies of 22 transition metals missed by 0.4 eV per atom on average, and a compound carries its elements' errors in proportion.", "The states at the Fermi level are averaged over about 0.1 eV.", "A label such as Ca1 counts that element's sites, in the structure's order.", "The formation energy is relative to fcc Ca, fcc Ag and grey Sn.", "Our list of phases has no other structure of this formula, so none was compared.", "r²SCAN puts grey tin, the reference for Sn, about 0.1 eV per atom too far below white tin, the metal (against the real difference in Mehl et al., arXiv:2010.07168). So a metal's formation energy can be about 0.1 eV too high for each Sn atom, as our fit to measured intermetallics also finds, with a wide scatter. That changes its energy above the hull only where elemental Sn is a competing phase."], "values": {"formation_energy_eV_per_atom": -0.583, "energy_above_hull_meV_per_atom": 29, "cohesive_energy_eV_per_atom": 3.3, "band_gap_eV": 0.0, "states_at_fermi_level_per_eV_per_atom": 0.38, "unenhanced_sommerfeld_coefficient_mJ_per_K2_per_mol_of_atoms": 0.89, "density_g_per_cm3": 5.49, "volume_Å3_per_atom": 26.17, "magnetic_order": "none", "formation_energy_with_spin_orbit_eV_per_atom": -0.585, "band_gap_with_spin_orbit_eV": 0.0, "states_at_fermi_level_with_spin_orbit_per_eV_per_atom": 0.38, "dimensions_of_bonding": 3, "is_polar": false, "nearest_neighbours_Å": {"Ag–Sn": 2.76, "Ca–Ag": 3.29, "Ca–Sn": 3.3}, "neighbours": {"Ca1": "5 Sn (1 at 3.30, 2 at 3.32 and 2 at 3.33 Å), 4 Ag at 3.40 Å and 6 Ca (2 at 3.77 and 4 at 4.13 Å)", "Ca2": "4 Ag (2 at 3.29, 1 at 3.36 and 1 at 3.59 Å), 7 Sn at 3.30 to 3.52 Å and 4 Ca (1 at 3.77, 1 at 4.00 and 2 at 4.13 Å)", "Ag": "4 Sn (2 at 2.76, 1 at 2.82 and 1 at 2.99 Å) and 6 Ca at 3.29 to 3.59 Å", "Sn1": "2 Ag at 2.82 Å (111° apart) and 7 Ca (5 at 3.30 and 2 at 3.33 Å)", "Sn2": "3 Ag (2 at 2.76 and 1 at 2.99 Å), 1 Sn at 2.89 Å and 6 Ca at 3.32 to 3.52 Å"}, "lowest_mixture_of_other_formulas": [{"formula": "CaAgSn", "space_group": "P-6m2", "share_of_atoms": 0.562, "formation_energy_eV_per_atom": -0.564, "structure_is_by_analogy": true}, {"formula": "Ca3AgSn3", "space_group": "C2/m", "share_of_atoms": 0.438, "formation_energy_eV_per_atom": -0.672, "structure_is_from": "Alexandria"}], "energy_above_that_mixture_meV_per_atom": 29}, "structure": {"cell": {"a": 4.716, "b": 11.3, "c": 15.71}, "sites": [["Ca", "4c", 0, 0.1401, 0.25], ["Ca", "8f", 0, 0.411, 0.1102], ["Ag", "8f", 0, 0.2919, 0.6019], ["Sn", "4c", 0, 0.8484, 0.25], ["Sn", "8f", 0, 0.1152, 0.0396]], "relaxed_in": "r²SCAN", "before_relaxation": {"source": "a calculated one from the Alexandria database", "space_group": "Cmcm", "cell": {"a": 4.739, "b": 11.358, "c": 15.795}, "sites": [["Ca", "4c", 0, 0.1432, 0.25], ["Ca", "8f", 0, 0.4133, 0.1108], ["Ag", "8f", 0, 0.2908, 0.6035], ["Sn", "4c", 0, 0.8535, 0.25], ["Sn", "8f", 0, 0.116, 0.0392]]}}, "notes_on_the_results": {"notes": ["The relaxed crystal is itself among the listed phases, one from Alexandria.", "No moments survive from a start with parallel spins."]}, "run_times": {"relaxation_and_ground_state": ["The learned potential PET-MAD, first guess at the structure, which DFT may not use (16 atoms): 11 s on 4 vCPUs (AMD EPYC).", "r²SCAN single point, 3 runs (16 atoms): from 19 s (96 k-points, light settings) to 42 s (24 k-points, spin-polarised) on 4 vCPUs, summing to 92 s.", "r²SCAN single point (16 atoms, 96 k-points, spin-polarised, light settings): 8 s on 16 vCPUs (AMD EPYC).", "r²SCAN relaxation (16 atoms, 96 k-points, 5 steps): 53 s on 16 vCPUs (Intel Xeon).", "r²SCAN single point with band energies (16 atoms, 120 k-points, bands at 112 k-points): 69 s on 16 vCPUs (Intel Xeon).", "r²SCAN single point with density of states (16 atoms, 54 k-points, 432-point k-mesh for the density of states): 19 s on 16 vCPUs (Intel Xeon).", "r²SCAN+SOC single point with density of states (16 atoms, 54 k-points, 432-point k-mesh for the density of states): 5 s on one H100 GPU.", "Together these used 47 vCPU-minutes and 5 s of an H100."]}}